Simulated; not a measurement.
{"material": "amorphous SiO₂/largely crystalline HfO₂ with an oxide layer of 75% V and 25% La", "family": "dipole layers between amorphous silica and largely crystalline hafnia", "design": {"dopant": "La", "codopant": "V", "share": 75}, "added_cations_1e14_per_cm2": {"La": 1.81, "V": 5.44}, "method": "Learned potentials made this structure. NEP89 quenched the two films, and PET-MAD relaxed them, and then, with every mass set to 25 u, melted the middle of the stack at 5000 K, held it at 3200 K for 4.5 ps, cooled it to 1400 K in 9 ps and then to 100 K, and relaxed it. r²SCAN at 500 eV (PAW, Γ point, dipole correction) then relaxed it for up to 12 steps, towards 0.12 eV/Å. Atoms tagged 0 stayed where the potentials put them, and those tagged 2 moved as one body. The undoped stacks' and crystalline oxides' values were calculated beforehand in the DFT code, with the same PAW files. A threshold shift is the vacuum step of a blank, which is the same stack with a layer of HfO₂, less this stack's.", "check_against_measurements": "This method missed its check: for six elements, differences between mean shifts were 0.32 V off, where 0.25 was allowed and predicting no change gives 0.44. That supports a large change's direction, and not its size. The other quantities are unchecked. No measured shift was compared for V.", "limits": "There is no silicon channel, gate metal or fixed charge, and the layer was put at the interface by hand. The potentials have no explicit long-range electrostatics. PET-MAD's energies favour large dipoles more than r²SCAN's do, so it probably exaggerates differences between layers. The slab's free faces can set its gap. The melt's height is fixed by an assumed volume for each oxide, which the added thickness mostly repeats.", "note": "This is one small glass. Its step scatters from glass to glass by 0.6 to 1.2 V, depending on the layer, so only the mean of many is a prediction. A state's shares are as the DFT code divides it among the atoms, and another division would give other shares.", "zero_of_the_shifts": "The blank only adds HfO₂ to HfO₂, which should shift nothing, yet its vacuum step lies 0.26 ± 0.05 V from that of the stack with no layer, for an unknown cause. So the zero of these shifts is unsure by about that much, and those from the blank were mostly more negative than the measured ones.", "threshold_shift_of_all_cells_V": {"mean": -0.343, "standard_error": 0.073, "cells": 127, "mean_from_the_stack_with_no_layer": -0.077}, "r2SCAN": {"vacuum_step_hafnia_less_silica_eV": -1.169, "slab_gap_eV": 2.374, "highest_filled_state_shares": {"O": 0.94, "Si": 0.0, "Hf": 0.05, "V": 0.0, "La": 0.0}, "lowest_empty_state_shares": {"O": 0.21, "Si": 0.0, "Hf": 0.02, "V": 0.77, "La": 0.0}, "threshold_shift_V": 0.201, "largest_force_left_eV_per_angstrom": 0.324, "dopants": {"La": {"effective_coordination_number": 5.28, "oxygen_bond_angstrom": 2.452, "share_of_its_oxygens_on_Si": 0.08, "share_of_its_oxygens_on_Hf": 0.58}, "V": {"effective_coordination_number": 4.14, "oxygen_bond_angstrom": 1.741, "share_of_its_oxygens_on_Si": 0.04, "share_of_its_oxygens_on_Hf": 0.7}}, "Si_O_Si_bridges": 47, "oxygens_on_one_Si": 2, "O_O_bonds": 0}, "structure_from_the_learned_potentials": {"cell_angstrom": [10.5, 10.5, 30.0], "elements": "O O O Si O O Si O O Si Si Si O O Si Si O Si O Si O Si Si Si O O Si O Si O O O Si Si O O Si O O Si O O Si O O O O O O O O O O Si O Si Si O O Si O O O O O O O O Si O O O O Hf Hf O O O O O O O O Hf Hf O O Hf O O O Hf O O O O Hf Hf O O O O Hf O Hf O O O Hf O Hf Hf O O O O O Hf Hf Hf O O O Hf Hf O O Hf O Hf O O O Hf O Hf O O O O Hf O Hf O O V O V O V O V V O O O O O O O O O La O O O V O La O", "tags": "01101111001111000100001000001101110101111011110100001100111001111000101021211221222121121211111111222211122221221211122112212211122222112112221111111111111111111111111111", "positions_angstrom": [[9.99, 1.163, 5.379], [6.546, 1.514, 10.578], [4.279, 8.959, 13.119], [6.334, 0.602, 7.168], [10.051, 8.421, 9.407], [7.592, 5.317, 12.417], [8.284, 3.974, 11.876], [10.412, 9.349, 11.989], [8.33, 4.993, 7.871], [7.31, 4.896, 9.135], [10.455, 1.731, 9.26], [4.297, 8.801, 9.763], [8.092, 9.755, 10.769], [0.316, 2.984, 10.142], [10.016, 8.405, 7.759], [2.273, 7.023, 6.989], [2.165, 5.665, 6.091], [7.301, 6.629, 11.52], [5.89, 4.426, 8.455], [10.462, 2.546, 6.168], [2.137, 4.033, 8.16], [7.879, 7.685, 5.945], [3.487, 3.294, 11.037], [8.198, 4.75, 6.254], [9.816, 9.944, 7.258], [5.176, 10.099, 6.616], [4.969, 8.501, 6.838], [7.59, 0.715, 6.15], [6.1, 2.096, 12.008], [7.026, 6.272, 9.95], [8.616, 7.689, 7.383], [3.279, 2.034, 10.008], [0.712, 4.012, 11.271], [9.398, 8.774, 10.881], [2.608, 6.528, 8.514], [7.985, 3.92, 10.261], [9.007, 10.452, 5.933], [2.115, 3.47, 11.946], [3.617, 4.664, 10.184], [7.624, 0.521, 9.912], [2.972, 0.238, 11.751], [3.49, 7.952, 6.394], [4.398, 7.527, 12.327], [5.976, 7.239, 12.192], [8.962, 1.325, 9.593], [5.45, 0.858, 12.857], [8.546, 9.016, 5.182], [9.883, 4.065, 12.21], [6.987, 0.029, 8.534], [0.841, 7.789, 7.038], [8.214, 6.169, 5.412], [1.482, 3.083, 5.807], [3.782, 7.644, 10.806], [4.486, 10.246, 12.171], [6.249, 7.796, 6.1], [5.566, 3.624, 7.056], [2.344, 5.172, 9.318], [4.871, 3.155, 11.865], [1.031, 0.605, 9.709], [2.477, 4.132, 6.575], [10.492, 2.224, 7.75], [7.454, 2.768, 12.614], [5.206, 9.72, 10.782], [3.15, 9.849, 9.273], [3.541, 6.496, 13.22], [5.664, 2.043, 7.369], [4.088, 3.887, 6.428], [4.992, 8.235, 8.427], [2.57, 0.571, 10.182], [6.736, 4.058, 6.008], [1.111, 5.333, 10.382], [9.41, 3.754, 5.824], [3.63, 0.397, 22.804], [1.968, 0.506, 20.211], [2.218, 5.654, 23.289], [5.797, 9.316, 18.645], [2.264, 9.138, 21.204], [8.839, 2.155, 24.769], [8.84, 9.151, 24.77], [8.573, 6.66, 18.864], [1.103, 0.404, 23.004], [6.354, 3.905, 23.004], [0.781, 9.155, 24.816], [2.114, 8.326, 17.224], [10.134, 0.403, 24.396], [3.427, 10.094, 17.186], [8.495, 10.055, 15.918], [2.219, 9.154, 23.29], [5.077, 3.71, 20.449], [8.84, 5.655, 24.772], [9.121, 3.967, 19.691], [8.694, 7.314, 20.715], [10.392, 6.22, 20.602], [10.409, 1.29, 20.43], [7.423, 5.668, 21.196], [1.722, 2.021, 15.606], [7.018, 3.843, 20.335], [10.424, 3.246, 20.94], [8.882, 7.398, 22.812], [3.589, 9.152, 24.762], [8.882, 0.399, 22.813], [0.78, 2.155, 24.817], [1.192, 0.863, 17.199], [5.625, 5.283, 16.583], [7.441, 5.999, 17.412], [6.355, 0.406, 23.004], [3.629, 3.901, 22.806], [1.101, 3.904, 23.001], [4.882, 7.404, 24.391], [3.7, 7.156, 16.67], [7.47, 9.155, 23.297], [2.217, 2.155, 23.289], [9.62, 1.215, 14.381], [6.028, 2.154, 24.818], [2.502, 5.857, 21.144], [3.988, 0.022, 19.824], [2.152, 2.364, 21.218], [4.882, 0.403, 24.39], [10.134, 3.903, 24.395], [10.328, 5.256, 18.455], [2.242, 1.698, 18.638], [1.104, 7.403, 23.003], [6.355, 7.405, 23.006], [3.148, 4.09, 20.45], [4.882, 3.904, 24.39], [6.029, 5.653, 24.818], [0.822, 7.05, 18.227], [8.714, 0.11, 20.512], [7.718, 2.036, 21.078], [7.469, 2.155, 23.296], [3.587, 2.152, 24.76], [3.589, 5.655, 24.761], [0.782, 5.653, 24.816], [10.134, 7.403, 24.395], [7.451, 9.048, 21.143], [5.81, 3.147, 16.878], [3.631, 7.4, 22.805], [3.108, 7.756, 19.105], [9.838, 1.63, 17.065], [8.879, 3.902, 22.813], [7.469, 5.655, 23.298], [6.029, 9.156, 24.817], [1.32, 7.608, 20.206], [1.885, 4.648, 14.514], [5.7, 6.674, 18.797], [8.754, 1.291, 15.76], [1.069, 9.719, 16.046], [4.483, 6.093, 17.742], [6.892, 4.057, 18.331], [7.204, 9.552, 17.273], [1.285, 9.773, 18.683], [2.217, 3.608, 15.897], [4.68, 0.112, 18.216], [8.146, 10.315, 18.62], [1.273, 4.279, 17.096], [6.037, 10.442, 16.537], [1.133, 4.082, 19.669], [3.915, 3.392, 16.154], [10.011, 8.897, 20.542], [7.264, 7.919, 16.736], [3.566, 4.94, 18.557], [0.77, 6.687, 13.001], [4.729, 8.308, 20.594], [8.665, 7.488, 11.6], [7.303, 2.343, 15.823], [1.52, 7.413, 15.304], [1.949, 6.338, 14.035], [9.096, 5.158, 16.87], [10.351, 9.124, 14.183], [5.238, 1.758, 18.159]]}, "structure_after_r2SCAN": {"cell_angstrom": [10.5, 10.5, 30.0], "elements": "O O O Si O O Si O O Si Si Si O O Si Si O Si O Si O Si Si Si O O Si O Si O O O Si Si O O Si O O Si O O Si O O O O O O O O O O Si O Si Si O O Si O O O O O O O O Si O O O O Hf Hf O O O O O O O O Hf Hf O O Hf O O O Hf O O O O Hf Hf O O O O Hf O Hf O O O Hf O Hf Hf O O O O O Hf Hf Hf O O O Hf Hf O O Hf O Hf O O O Hf O Hf O O O O Hf O Hf O O V O V O V O V V O O O O O O O O O La O O O V O La O", "tags": "01101111001111000100001000001101110101111011110100001100111001111000101021211221222121121211111111222211122221221211122112212211122222112112221111111111111111111111111111", "positions_angstrom": [[9.99, 1.163, 5.379], [6.612, 1.372, 10.667], [4.218, 8.84, 13.082], [6.334, 0.602, 7.168], [10.155, 8.372, 9.366], [7.578, 5.324, 12.402], [8.248, 3.957, 11.879], [10.697, 9.159, 11.876], [8.33, 4.993, 7.871], [7.31, 4.896, 9.135], [10.442, 1.739, 9.259], [4.288, 8.739, 9.772], [8.242, 9.663, 10.731], [0.284, 3.008, 10.119], [10.016, 8.405, 7.759], [2.273, 7.023, 6.989], [2.165, 5.665, 6.091], [7.456, 6.652, 11.485], [5.89, 4.426, 8.455], [10.462, 2.546, 6.168], [2.137, 4.033, 8.16], [7.879, 7.685, 5.945], [3.473, 3.226, 11.005], [8.198, 4.75, 6.254], [9.816, 9.944, 7.258], [5.176, 10.099, 6.616], [4.969, 8.501, 6.838], [7.59, 0.715, 6.15], [6.096, 2.024, 12.034], [7.065, 6.281, 9.942], [8.616, 7.689, 7.383], [3.276, 1.917, 10.03], [0.691, 4.022, 11.259], [9.563, 8.689, 10.857], [2.608, 6.528, 8.514], [7.937, 3.893, 10.267], [9.007, 10.452, 5.933], [2.092, 3.427, 11.888], [3.612, 4.598, 10.16], [7.68, 0.432, 9.92], [2.902, 0.151, 11.817], [3.49, 7.952, 6.394], [4.66, 7.462, 12.274], [6.264, 7.504, 12.149], [8.954, 1.318, 9.582], [5.406, 0.796, 12.887], [8.546, 9.016, 5.182], [9.854, 4.055, 12.195], [6.987, 0.029, 8.534], [0.841, 7.789, 7.038], [8.214, 6.169, 5.412], [1.482, 3.083, 5.807], [3.95, 7.506, 10.795], [4.443, 10.195, 12.195], [6.249, 7.796, 6.1], [5.566, 3.624, 7.056], [2.346, 5.164, 9.317], [4.865, 3.062, 11.818], [0.99, 0.598, 9.734], [2.477, 4.132, 6.575], [10.492, 2.224, 7.75], [7.421, 2.76, 12.644], [5.142, 9.716, 10.787], [3.054, 9.716, 9.356], [4.132, 6.206, 13.114], [5.664, 2.043, 7.369], [4.088, 3.887, 6.428], [4.992, 8.235, 8.427], [2.513, 0.487, 10.229], [6.736, 4.058, 6.008], [1.11, 5.339, 10.372], [9.41, 3.754, 5.824], [5.451, -0.524, 22.56], [3.748, -0.387, 19.899], [4.039, 4.732, 23.045], [7.577, 8.632, 18.39], [4.059, 8.217, 20.93], [10.66, 1.234, 24.525], [10.662, 8.23, 24.526], [10.332, 5.81, 18.653], [2.924, -0.517, 22.76], [8.175, 2.984, 22.76], [2.602, 8.234, 24.572], [3.592, 7.546, 16.981], [11.955, -0.518, 24.152], [5.021, 9.27, 16.842], [9.991, 9.581, 15.634], [4.04, 8.232, 23.045], [6.832, 2.657, 20.18], [10.66, 4.734, 24.527], [10.843, 3.069, 19.419], [10.482, 6.442, 20.491], [12.128, 5.276, 20.461], [12.177, 0.431, 20.201], [9.192, 4.769, 20.959], [3.34, 1.233, 15.4], [8.768, 2.962, 20.106], [12.158, 2.389, 20.685], [10.703, 6.477, 22.568], [5.41, 8.23, 24.518], [10.703, -0.522, 22.569], [2.601, 1.233, 24.573], [2.716, 0.107, 16.958], [7.262, 4.737, 16.405], [9.099, 5.252, 17.215], [8.176, -0.515, 22.76], [5.45, 2.98, 22.562], [2.922, 2.982, 22.757], [6.703, 6.482, 24.147], [5.209, 6.387, 16.459], [9.291, 8.234, 23.053], [4.038, 1.234, 23.044], [11.091, 0.834, 14.208], [7.849, 1.233, 24.573], [4.306, 4.891, 20.911], [5.703, -0.804, 19.43], [3.97, 1.428, 20.966], [6.703, -0.518, 24.145], [11.955, 2.982, 24.151], [11.99, 4.409, 18.22], [3.816, 0.887, 18.372], [2.925, 6.482, 22.759], [8.176, 6.484, 22.762], [4.932, 3.114, 20.169], [6.703, 2.982, 24.146], [7.85, 4.732, 24.574], [2.58, 6.176, 18.185], [10.554, -0.789, 20.311], [9.507, 1.144, 20.84], [9.29, 1.234, 23.052], [5.408, 1.231, 24.515], [5.41, 4.734, 24.517], [2.603, 4.731, 24.572], [11.955, 6.482, 24.151], [9.2, 8.163, 20.897], [7.243, 2.67, 16.665], [5.452, 6.478, 22.56], [4.951, 6.736, 18.91], [11.383, 1.009, 16.907], [10.7, 2.981, 22.569], [9.29, 4.733, 23.054], [7.85, 8.235, 24.573], [3.206, 6.525, 20.12], [3.08, 3.892, 14.278], [7.429, 6.023, 18.629], [10.243, 0.819, 15.611], [2.556, 8.948, 15.805], [6.025, 5.532, 17.708], [8.494, 3.35, 18.147], [8.886, 8.82, 17.144], [2.947, 8.961, 18.39], [3.73, 2.89, 15.58], [6.322, -0.604, 17.704], [9.998, 9.447, 18.371], [2.919, 3.503, 16.898], [7.627, 9.742, 16.354], [2.873, 3.228, 19.45], [5.439, 2.917, 15.658], [11.771, 8.027, 20.368], [9.118, 7.239, 16.57], [5.407, 4.066, 18.306], [1.389, 6.15, 13.246], [6.598, 7.652, 20.352], [8.895, 7.35, 11.51], [8.765, 1.812, 15.689], [2.652, 6.419, 15.488], [2.729, 5.614, 14.033], [10.733, 4.367, 16.632], [11.575, 8.838, 13.876], [6.504, 1.105, 17.678]]}, "run_times": ["melt and quench of 2 cells with the learned potential PET-MAD, 64 runs (170 atoms): 3,049 to 9,246 s each on 4 vCPUs (AMD EPYC).", "r²SCAN relaxation, 128 runs (170 atoms): 120 to 1,245 s each on 16 vCPUs (AMD EPYC, Intel Xeon).", "HSE06 single point, 4 runs (170 atoms): 857 to 1,393 s each on 16 vCPUs (AMD EPYC, Intel Xeon)."]}